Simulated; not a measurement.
{"formula": "ZnHfN2", "space_group": "P3m1", "property": "second-order optical susceptibility", "method": {"name": "r²SCAN perturbation theory to third order, for the electrons at low frequency with the ions held", "program": "The DFT code, with our own scripts for the figures over directions", "known_error": "In our tests on 17 crystals with gaps over 1.5 eV in r²SCAN, a main entry was typically 15% from the one measured with infrared light and at worst 3 times it, in NaNO₂, and small entries were far rougher."}, "notes": ["The response has local fields but no excitons, and keeps r²SCAN's own gap, which is about 2.6 eV on its k-mesh, though a mesh can miss the band edges.", "d is half of χ⁽²⁾, in Voigt's notation with x along a and z along c. Symmetry, and Kleinman's at low frequency, gives the entries that aren't listed, and all change sign in the inverted crystal.", "A powder's d is Kurtz and Perry's root mean square over orientations, which ignores phase matching. The largest d is a size, without its sign.", "The values leave out spin–orbit coupling.", "The remaining notes are on the crystal's structure and ground state.", "The gap in r²SCAN is typically 20 to 30% too narrow, by our tests."], "caution": "The crystal's structure or ground state is in some doubt; see the notes after the results.", "structure": {"cell": {"a": 3.246, "c": 5.281}, "sites": [["Zn", "1a", 0, 0, 0], ["Hf", "1b", "1/3", "2/3", 0.4493], ["N", "1a", 0, 0, 0.6345], ["N", "1c", "2/3", "1/3", 0.1946]], "relaxed_in": "r²SCAN", "starting_structure": "a calculated one from the Materials Project"}, "values": {"powder_d_pm_per_V": 8.75, "largest_d_with_pump_and_harmonic_polarised_alike_pm_per_V": 12.6, "light_polarised_for_that_d": "at θ = 71° from z and φ = 30° from x", "d_pm_per_V": {"d22": -10.6, "d33": 4.51, "d31": 3.94}, "refractive_indices_for_light_polarised": {"across c": 2.812, "along c": 2.565}, "miller_ratio_pm_per_V": 0.032}, "ground_state": {"method": "r²SCAN", "program": "dft", "energy_above_hull_meV_per_atom": 0, "magnetic_order": "none"}, "notes_on_the_results": {"notes": ["Miller's ratio is the powder's d over the cube of the mean linear susceptibility. The run bounds its own numerical error at 0.09 pm/V in an entry of d.", "The remaining notes are on the crystal's structure and ground state.", "Learned potentials relaxed some other structures of this formula and put them higher, and DFT didn't calculate them, so one may still be lower."]}, "run_times": {"this_property": ["r²SCAN DFPT Raman tensors and χ⁽²⁾ with their ground state (4 atoms, 245 k-points, 1,568-point k-mesh for the field's response in a reduced basis): 9.2 min on 16 vCPUs (AMD EPYC)."]}}